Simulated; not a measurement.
{"property": "binding of a point defect to a dislocation", "host": "AlAs", "host_structure": "zinc-blende", "dislocation": "perfect 60° dislocation", "burgers_vector": "1/2⟨110⟩, 4.02 Å long", "line": "⟨110⟩", "glide_plane": "{111}", "core": "Al core", "form": "glide set, with a 5/7 ring and a single period (rings as seen along the line)", "defect": "Te in place of As", "series": ["Substitutes for As, and its vacancy, at the perfect 60° dislocation (Al core) in AlAs, by defect", "Te in place of As at the dislocations of AlAs, by dislocation"], "definition": "The defect's energy in the perfect crystal less that at its best place found at the core, each over the same cell without it, so that a positive value means attraction. The defect is defined by the atoms added and removed, and may take any shape. The main value has the Fermi level at the middle of each method's own gap, and on each side the charge that HSE06 makes stable there, among those found. The cores' own bands keep their filling.", "cell": "A periodic cell of 576 atoms, 16.1 Å long along the line, has two straight dislocations of opposite sign. Each lies 20 Å from the nearest other, and the cell was strained to cancel its mean stress, except along the line. They were begun undissociated, and the cell is too small for widely split partials. The two cores are chemically unlike, and can carry opposite charges, which shifts each one's electrostatic potential. One dislocation takes the defect.", "method": "Plane-wave PAW DFT in our DFT code, at 0 K, with no vibrations or spin–orbit coupling. Every run has a cutoff of 330 eV (the middle of its fade, and below the program's default for many elements), with our DFT code's larger frozen core for As, and Gaussian smearing of 0.01 eV. r²SCAN relaxed the structures, at its own lattice. The values in HSE06 and a dielectric-dependent r²SCAN hybrid (12.1% exact exchange, which is 1/ε∞ in r²SCAN) are single points on those. Each supercell's energy follows our DFT code's search for lower electronic states, magnetic ones included. The reference is a perfect supercell of 576 atoms with the same length along the line. Forces are under 0.02 eV/Å, at the k-point (¼, ¼, ¼). Charged cells have Kumagai and Oba's correction, with r²SCAN's static permittivity (a mean of 10.3), and the two cells are aligned by the potential at the atoms farthest from the cores. A charge counts only where our own test finds its carriers bound to the defect, and not spread through the cell or along a core. A carrier that only a hybrid's own relaxation would trap is missed.", "search": "At the core the learned potential PET-MAD made 57 relaxations, from unlike sites and from random leaps. At each charge of the main search another learned potential relaxed 37 starts. DFT relaxed 32 structures: the lowest of those and some sites picked for their strain or bonding, and at other charges its own lowest and some with a bond opened. The perfect crystal was searched likewise, with 5 in DFT.", "known_errors": "This kind of calculation missed its small check against measurements. In Si, r²SCAN binds neutral O 44% and neutral B 90% more strongly than measured, and neutral Au 53% more weakly, though measurements average over sites. A weaker check of sites, mostly against images of nitride alloys, passed with 9 of 10: in eight cases in GaN, AlN and diamond (four from one experiment) r²SCAN puts the solute on the observed side of the core, as its size alone would, and in GaN it picks the dislocation that gathers more Al, but not the one that gathers more Mg. Binding energies in other hosts, and the charge levels, are unchecked. In 15 repeats, a cell with 1.8 times the atoms changed r²SCAN's binding by 0.025 eV (3%) on average, and by up to 0.08 eV (20%) for a charged dopant in GaAs. In 5, a longer line changed it by 0.016 eV (1%) on average. In 29 random cases, two searches from different seeds, one twice as wide and neither with exchanges of atoms, gave main values within 0.05 eV in 25. For a vacancy and an interstitial in SiC they differed by 0.6 and 0.7 eV (19 and 66%). In 6 cases the energy at some charge differed by over 0.1 eV, so the other charges and the levels are less sure. On 67 bindings in 14 semiconductors, r²SCAN in VASP differed by 0.024 eV (2%) on average, and at most by 0.18 eV (43%), for Cu in InP. That leaves out five in which VASP ended in another spin state, and those in which it gave no value. In 58 tests of r²SCAN, PBEsol and RPBE on small cells, these settings gave forces within 0.5% of those at 600 eV with the default cores.", "doubts": ["A charged defect's binding here includes the electrostatic potential of a charged line, which depends on the distance to the other core, and in a real crystal on its screening."], "charge": {"at_the_core": 1, "in_the_perfect_crystal": 1}, "binding_energy_eV": {"r²SCAN": 0.26, "HSE06": 0.22, "dielectric-dependent r²SCAN hybrid": 0.27}, "agreement": "All find attraction. They span 0.05 eV, or 20% of their mean size.", "by_charge": {"+1": {"r²SCAN at the core": "4 Al at 2.70–2.95 Å, 0.0 μB", "r²SCAN in the perfect crystal": "4 Al at 2.69 Å, 0.0 μB", "binding_eV": {"r²SCAN": 0.26, "HSE06": 0.22}}, "0": {"r²SCAN at the core": "4 Al at 2.70–2.94 Å, 1.0 μB", "r²SCAN in the perfect crystal": "leaves electrons in a band"}, "−1": {"r²SCAN at the core": "4 Al at 2.70–2.94 Å, 0.0 μB, but not stable while the clean core is neutral, so the core itself may hold these carriers", "r²SCAN in the perfect crystal": "3 Al at 2.64 Å, 0.0 μB, and metastable, as freeing carriers to a band gains 0.52 eV"}, "−2": {"r²SCAN at the core": "4 Al at 2.71–2.96 Å, 1.0 μB, but not stable while the clean core is neutral, so the core itself may hold these carriers", "r²SCAN in the perfect crystal": "not calculated"}, "−3": {"r²SCAN at the core": "4 Al at 2.61–2.79 Å, 0.0 μB, but not stable while the clean core is neutral, so the core itself may hold these carriers", "r²SCAN in the perfect crystal": "not calculated"}}, "charge_levels": {"about": "Transitions between the charges that count, in eV above the perfect crystal's valence edge, so with no shallow, hydrogen-like ones. HSE06 has only the charges that r²SCAN makes stable, or nearly so, in or near its gap, at the core or in the crystal. The core's are given only within the window in which the clean core stays neutral, as judged by the clean array's bands and by opening or forming a bond to trap two carriers, with like trials of one.", "r²SCAN": {"crystal's_gap": 1.81, "in_the_perfect_crystal": "none found", "window": [0.4, 1.21], "at_the_core": {"+1/0": 0.98}, "binding_eV_with_the_Fermi_level_at_the_window's_ends": [0.26, 0.49]}, "HSE06": {"crystal's_gap": 2.09, "in_the_perfect_crystal": "none found", "window": [0.43, 1.48], "at_the_core": {"+1/0": 1.25}, "binding_eV_with_the_Fermi_level_at_the_window's_ends": [0.22, 0.47]}}, "by_place": {"about": "r²SCAN's binding at each unlike place that it relaxed, with the charge +1 there and in the perfect crystal.", "columns": ["x from the core's middle (Å)", "y", "the clean site's volume (% over the crystal's)", "nearest atoms", "binding (eV)"], "rows": [[0.0, -3.3, 15.1, "4 Al at 2.70–2.95 Å", 0.26], [-3.8, -3.6, 3.8, "4 Al at 2.71–2.80 Å", 0.07], [3.6, -3.6, 3.3, "4 Al at 2.69–2.83 Å", 0.05], [3.1, -0.3, 0.9, "4 Al at 2.63–2.80 Å", 0.03], [-9.7, 9.5, 0.0, "4 Al at 2.69–2.70 Å", -0.03, "between the dislocations"], [-2.1, -0.3, 1.4, "4 Al at 2.61–2.80 Å", -0.24], [-0.5, 3.2, -5.9, "4 Al at 2.63–2.70 Å", -0.32], [-0.1, -3.3, 15.1, "4 Al at 2.69–2.89 Å", -0.86]]}, "structures_in_r²SCAN": {"about": "Of the main states. Atoms are given in Å from the guest, with z along the line, and at the core y normal to {111}. The crystal's nearest neighbours are 2.46 Å apart. A Löwdin charge depends on its basis, and suits only a comparison of the two places.", "clean_core": {"period_ang": 4.02, "in_8.03_ang_of_line": {"rings_of_3_4_5_or_7_atoms": {"5": 2, "7": 6}, "atoms_without_their_four_usual_neighbours": {"Al bonded to 1 Al and 2 As": 2, "Al bonded to 1 Al and 3 As": 2}}, "shortest_and_longest_bonds_ang": {"Al–As": [2.38, 2.64], "Al–Al": [2.53, 2.53]}, "least_and_greatest_bond_angle_deg": [92, 141]}, "at_the_core": {"ang_from_the_core's_middle": 3.3, "side": "away from the extra half-plane (stretched)", "clean_site's_Voronoi_volume_percent_over_the_crystal's": 15.1, "clean_site's_neighbours": {"Al": 4}, "electron's_potential_energy_at_the_clean_site_over_the_far_atoms'_eV": -0.41, "nearest_atoms": "4 Al at 2.70–2.95 Å", "ang_off_its_site": 0.03, "host_atoms_that_moved_over_0.3_bonds": 0, "Lowdin_charge_e": 0.05, "moment_added_to_the_cell_muB": 0.0, "charge_correction_eV": 0.07, "atoms": ["Te 0.00 0.00 0.00", "Al -1.52 0.70 2.12", "Al -0.06 -2.82 0.12", "Al -1.55 0.70 -2.26", "Al 2.84 0.71 0.35", "As -0.01 -0.03 -4.03", "As -0.01 -0.03 4.05", "As -2.11 3.07 1.61", "As 3.71 -0.26 -1.71", "As 1.13 -3.51 -1.90", "As -3.79 -0.26 1.91", "As 1.13 -3.52 2.17", "As -2.43 -3.55 0.05", "As -3.81 -0.27 -2.13"]}, "in_the_perfect_crystal": {"nearest_atoms": "4 Al at 2.69 Å", "ang_off_its_site": 0.0, "host_atoms_that_moved_over_0.3_bonds": 0, "Lowdin_charge_e": 0.13, "moment_added_to_the_cell_muB": 0.0, "charge_correction_eV": 0.07, "atoms": ["Te 0.00 0.00 0.00", "Al -1.27 0.90 2.19", "Al -1.27 0.90 -2.19", "Al 2.54 0.90 0.00", "Al 0.00 -2.69 0.00", "As 0.01 -0.01 4.05", "As 0.01 -0.01 -4.05", "As 1.18 -3.31 2.04", "As -1.17 3.32 2.02", "As 1.18 -3.31 -2.04", "As 2.33 3.32 0.00", "As -2.35 -3.30 0.00", "As 3.51 -0.01 -2.04", "As 3.51 -0.01 2.04", "As -1.17 3.32 -2.02", "As -3.52 -0.01 -2.02", "As -3.52 -0.01 2.02"]}}, "run_times": ["r²SCAN relaxation of the host alone in the dipole's cell, with a search for lower electronic states, in our DFT code (576 atoms): 31 s on one H100.", "a search of a defect's sites and shapes, with the learned potential PET-MAD, 2 runs (576 atoms): 216 to 372 s each on 16 vCPUs (AMD EPYC, AMD EPYC 9755).", "r²SCAN relaxation of the defect in the dipole's cell, with a search for lower electronic states, in our DFT code, 32 runs (576 atoms): 36 to 215 s each on one H100.", "relaxations with a learned potential, and not DFT, 8 runs (576 atoms): 4 to 13 s each on one shared H100.", "r²SCAN relaxation of the host after the guest has left, in the dipole's cell, with a search for lower electronic states, in our DFT code, 6 runs (576 atoms): 33 to 39 s each on one H100.", "HSE06 single point of the defect in the dipole's cell, with a search for lower electronic states, in our DFT code, 5 runs (576 atoms): 55 to 62 s each on one H100.", "HSE06 single point of the host alone in the dipole's cell, with a search for lower electronic states, in our DFT code (576 atoms): 49 s on one H100.", "r²SCAN relaxation of carriers that the clean core traps, in the dipole's cell, with a search for lower electronic states, in our DFT code, 6 runs (576 atoms): 59 to 169 s each on one H100.", "HSE06 single point of carriers that the clean core traps, in the dipole's cell, with a search for lower electronic states, in our DFT code, 3 runs (576 atoms): 52 to 53 s each on one H100.", "dielectric-dependent r²SCAN hybrid single point of the defect in the dipole's cell, with a search for lower electronic states, in our DFT code (576 atoms): 74 s on one H100.", "dielectric-dependent r²SCAN hybrid single point of the host alone in the dipole's cell, with a search for lower electronic states, in our DFT code (576 atoms): 70 s on one H100.", "r²SCAN relaxation of the host alone in the perfect supercell, with a search for lower electronic states, in our DFT code (576 atoms): 24 s on one H100.", "r²SCAN relaxation of the defect in the perfect supercell, with a search for lower electronic states, in our DFT code, 5 runs (576 atoms): 30 to 81 s each on one H100.", "HSE06 single point of the defect in the perfect supercell, with a search for lower electronic states, in our DFT code, 2 runs (576 atoms): 54 to 57 s each on one H100.", "HSE06 single point of the host alone in the perfect supercell, with a search for lower electronic states, in our DFT code (576 atoms): 50 s on one H100.", "dielectric-dependent r²SCAN hybrid single point of the defect in the perfect supercell, with a search for lower electronic states, in our DFT code (576 atoms): 72 s on one H100.", "dielectric-dependent r²SCAN hybrid single point of the host alone in the perfect supercell, with a search for lower electronic states, in our DFT code (576 atoms): 72 s on one H100."]}